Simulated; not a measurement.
{"formula": "Na3MnPu2Se6", "space_group": "C2/m", "property": "band gap", "method": {"name": "HSE06, without phonons or spin–orbit coupling", "program": "The DFT code, with its own PAW data", "known_error": "We have no test on such magnets, and in our tests on four magnetic dioxides of actinides HSE06 missed the measured gap by 0.3 eV on average."}, "notes": ["HSE06 can hold up moments and open a false gap in a compound that is really a metal, as many with one d electron or a mixed valence are.", "HSE06 with spin–orbit coupling isn't set up here for magnets.", "Spin–orbit coupling, which is left out, splits a partly filled f shell, and may change this gap markedly.", "The remaining notes are on the crystal's structure and ground state.", "A partly filled 5f shell has several states in r²SCAN, and a calculation can end in one that is up to 0.1 eV per atom above the lowest, with another gap and another ranking of the magnetic orders.", "r²SCAN puts the filled 5f levels of plutonium too high and the empty ones too low, which can close a gap, and then makes its magnetic order unreliable.", "Without a U, r²SCAN+rVV10 can turn an insulating sulfide or selenide with moments into a metal, as r²SCAN did GaV₄S₈ in our tests, though most such metals had no gap in HSE06 either.", "r²SCAN+rVV10 can give a metal moments that are too large, or that the real one lacks, and can choose the wrong order."], "caution": "The crystal's structure or ground state is in some doubt; see the notes after the results.", "structure": {"cell": {"a": 7.049, "b": 12.314, "c": 7.232, "beta": 109.29}, "sites": [["Na", "2a", 0, 0, 0], ["Na", "4g", 0, 0.3323, 0], ["Mn", "2d", 0, 0.5, 0.5], ["Pu", "4h", 0, 0.1663, 0.5], ["Se", "4i", 0.2515, 0, 0.7319], ["Se", "8j", 0.2365, 0.3395, 0.7275]], "relaxed_in": "r²SCAN+rVV10", "starting_structure": "a calculated one from the Alexandria database"}, "values": {"band_gap_eV": 0.52, "gap_type": null, "least_direct_gap_eV": null, "band_gap_with_spin_orbit_eV": null}, "ground_state": {"method": "r²SCAN+rVV10", "program": "dft", "energy_above_hull_meV_per_atom": 10, "band_gap_eV": 0.0, "band_gap_with_spin_orbit_eV": 0.0, "magnetic_order": "ferromagnetic", "kind_of_order_is_decided_in_this_method": false}, "notes_on_the_results": {"notes": ["By itself the majority spin has a gap of 0.52 eV, and the minority spin one of 3.38.", "The band edges were sought over the whole zone, but the least direct gap wasn't.", "HSE06's state is the lowest that the DFT code found in a search among other orbitals, spin states and valences, in the ground state's cell and magnetic order.", "It lies 1.8 meV per atom below the state that HSE06 reaches without a search, which has no gap.", "So the result hangs on a very small difference in energy.", "Atoms of Pu whose moments are alike in size in r²SCAN+rVV10, at about 4.56 μB, have from 4.55 to 4.86 μB in it.", "Its electrons have less symmetry than the structure, which wasn't relaxed in that state.", "A distortion would probably widen the gap.", "The search can miss a lower state, and doesn't try orders of the charges or orbitals that need a larger cell.", "The gap is from a k-mesh of 64 points, and changes by under 1% on one of 216.", "The structure was relaxed as a metal's, since r²SCAN+rVV10 leaves it no gap.", "The remaining notes are on the crystal's structure and ground state.", "The ground state's moments on plutonium are the spins alone, without the orbital moments that spin–orbit coupling brings. The real moments on plutonium, and their order, may be quite different, or they may vanish.", "The magnetic order is undecided, since the lowest states are too close to rank with confidence.", "Spin–orbit coupling takes the ground state's density of states at the Fermi level from 0.29 to 0.42 per eV per atom."]}, "run_times": {"this_property": ["HSE06 single point (12 atoms, 4×4×4 k-mesh, spin-polarised): 2.5 min on 16 vCPUs (Intel Xeon).", "HSE06 search for a lower state of the electrons (12 atoms, 4×4×4 k-mesh, spin-polarised): 33 min on 16 vCPUs (Intel Xeon).", "HSE06 single point with a search for the band edges (12 atoms, 4×4×4 k-mesh, spin-polarised): 2.4 min on 16 vCPUs (Intel Xeon).", "HSE06 single point with a search for the band edges, on a denser k-mesh (12 atoms, 6×6×6 k-mesh, spin-polarised): 14 min on 16 vCPUs (Intel Xeon).", "Together these used 14 vCPU-hours."]}}